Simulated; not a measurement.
{"formula": "Zn2Sn2As3P", "space_group": "C2", "property": "vacancy", "of": {"defect": "Sn vacancy", "ends_as": "As on Sn's site beside a vacancy of As", "charge": 0}, "method": {"name": "r²SCAN+rVV10 supercell, relaxed in a fixed cell", "program": "dft", "known_error": "In 25 pure metals the vacancy's energy was 0.3 eV from the measured one on average and up to 1.1 eV off, and five vacancies other than O's in compounds with a gap were 0.2 to 1.1 eV too low; no alloy or metallic compound was checked, and of magnetic compounds only two oxides, whose O vacancies were 0.3 and 0.9 eV too high."}, "notes": ["It is in a supercell of 64 atoms that repeats every 11.6 Å.", "In the compound the chemical potential of Sn is at most its element's, and wherever it is lower, the vacancy costs less by as much.", "Only the neutral defect was calculated, though in a crystal with a gap a charged one may cost less.", "The values leave out spin–orbit coupling."], "caution": "Some of these results are doubtful; see the notes after them.", "values": {"formation_energy_with_its_atom_put_in_its_element_eV": 2.1, "element_as": "grey Sn (space group Fd-3m)", "change_of_net_moment_muB": 0.0}, "structure": {"cell": {"a": 12.968, "b": 5.792, "c": 5.775, "beta": 116.44}, "sites": [["Zn", "4c", 0.1206, 0, 0.8604], ["Sn", "4c", 0.1244, 0.4877, 0.3776], ["As", "2a", 0, 0.7662, 0], ["As", "4c", 0.2499, 0.7416, 0.7769], ["P", "2b", 0, 0.2252, 0.5]], "relaxed_in": "r²SCAN+rVV10", "starting_structure": "a calculated one from the Open Quantum Materials Database"}, "ground_state": {"method": "r²SCAN+rVV10", "program": "dft", "energy_above_hull_meV_per_atom": 2, "magnetic_order": "none"}, "notes_on_the_results": {"notes": ["With no atom moved, it would take 4.44 eV in a run without spin, and perhaps far less with spin.", "Relaxing moves the nearest atoms: 1 P by 0.17 Å inwards; 3 As by 0.15 to 2.45 Å inwards. One As atom moves into the empty site and leaves its own, so the defect is an antisite beside a vacancy of As. The distances that shorten by 0.4 Å or more, to under 3.6 Å, are 1 As–As from 4.21 to 2.50 Å, 1 As–As from 4.32 to 2.50 Å and 1 As–P from 4.21 to 2.38 Å.", "The crystal's gap in r²SCAN+rVV10 is 0.58 eV, and the vacancy leaves no level deep in it, and no free electrons or holes.", "A learned potential (PET-OMat) gave DFT its first guess. It also pushed the atoms around this vacancy to look for other minima, and the lowest that it reached in that way led DFT to the form that counts. Such a search can miss a still lower one. Ten further starting structures for DFT had a new bond or two between the vacancy's anions, or one anion moved into the empty site. Those gave no clearly lower form. Also relaxed: the same site from a starting structure with an anion in the empty site, 0.05 eV higher (its largest move is As's 2.48 Å and its shortest new contact is As–P at 2.39 Å); the same site from a starting structure with an anion in the empty site, 0.28 eV higher (its largest move is P's 2.52 Å and its shortest new contact is As–P at 2.37 Å); the same site from the undistorted crystal, 1.81 eV higher (its largest move is As's 0.48 Å).", "The remaining notes are on the crystal's structure and ground state.", "At its size, the gap in r²SCAN+rVV10 is typically 20 to 40% too narrow, by our tests, and can be under half the real one."]}, "run_times": {"this_property": ["The learned potential PET-OMat, relaxations of a supercell with a vacancy (63 atoms, 1 defect position): 40 s on 16 vCPUs (AMD EPYC).", "r²SCAN+rVV10 relaxation in a fixed cell, 13 runs (6 k-points): from 64 s (63 atoms, 7 steps) to 2.0 min (63 atoms, 8 steps) on 16 vCPUs (Intel Xeon), summing to 21 min.", "r²SCAN+rVV10 single point, 27 runs (63 atoms): from 40 s (6 k-points) to 3.1 min (6 k-points, spin-polarised) on 16 vCPUs (Intel Xeon), summing to 48 min.", "r²SCAN+rVV10 single point, 2 runs (8 atoms): 13 s (48 k-points) and 66 s (288 k-points) on 4 vCPUs (Intel Xeon).", "Together these used 18 vCPU-hours.", "Its runs, timed or not, include those on the perfect crystal, but not any shared ones behind its element's energy."]}}